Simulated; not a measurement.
{"formula": "Y5Se2S5", "space_group": "C2/m", "property": "Bader charges", "method": {"name": "r²SCAN, with Bader's analysis of the density", "program": "our DFT code", "known_error": "In our tests on over 100 crystals, our DFT code's and VASP's mean charges of an element differed by 0.01 e in the median, and by about 0.3 e at most, in perchlorates, where our DFT code's match a calculation with all the electrons."}, "notes": ["Sites are numbered by element in the order of the structure's list, and are given only where an element's atoms differ by 0.05 e or more.", "A Bader charge is not an oxidation state: in a salt it's usually smaller, and in an alloy it also counts how the atoms share the space.", "Our own script averages the atoms' charges, and gives any maximum of the density on a bond between two like atoms of a non-metal or metalloid to those atoms.", "Electrons between the atoms, as in an electride, count as an atom's unless the density has a maximum there."], "values": {"mean_charges_e": {"Y": 1.96, "Se": -1.31, "S": -1.44}, "charges_of_unlike_sites_e": {"Y1": 1.93, "Y2": 1.95, "Y3": 1.99}, "mean_basin_volumes_Å3": {"Y": 15.0, "Se": 32.8, "S": 29.1}}, "structure": {"cell": {"a": 12.983, "b": 3.827, "c": 11.845, "beta": 103.72}, "sites": [["Y", "2a", 0, 0, 0], ["Y", "4i", 0.1142, 0, 0.4287], ["Y", "4i", 0.2908, 0, 0.1846], ["Se", "4i", 0.0418, 0, 0.7814], ["S", "2d", 0, 0.5, 0.5], ["S", "4i", 0.2618, 0, 0.6462], ["S", "4i", 0.3427, 0, 0.9491]], "relaxed_in": "r²SCAN", "starting_structure": "a calculated one from the Alexandria database"}, "ground_state": {"method": "r²SCAN", "program": "our DFT code", "energy_above_hull_meV_per_atom": 24, "magnetic_order": "none"}, "run_times": {"this_property": ["Our DFT code, r²SCAN single point with Bader charges (12 atoms, 400 k-points): 15 s on 16 vCPUs (AMD EPYC)."]}}